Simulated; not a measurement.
{"formula": "MnIr8", "space_group": "I4/mmm", "property": "surface energy and work function", "of": {"face": "(1 1 0)", "termination": "3 Ir, with MnIr2 at 1.91 Å beneath it as cut"}, "method": {"name": "r²SCAN on a slab", "program": "dft", "known_error": "In our r²SCAN tests on four faces of Fe and Ni, work functions were 0.25 to 1.0 eV too low, and Fe's mean surface energy matched measurement; other magnets' are untested."}, "notes": ["The slab was started in the crystal's magnetic order, and no other was tried at the face.", "The surface stress is rough: in our test on one face of a metal, it went from 0.8 to 1.9 N/m with the mesh and the thickness.", "The moments are sizes, for each element's outermost atoms, however deep those lie. Each is within a sphere whose radius is about 0.4 of its atom's shortest bond, so a change in that bond at the face changes the value by that alone.", "The cut breaks 54.5 Ir–Ir (2.71 to 2.73 Å) bonds per nm², for the two new faces together.", "The slab is bare and stoichiometric. A learned potential (PET-OMat) chose its cut and starting positions, from which r²SCAN relaxed it. A reconstruction may have been missed, and no other thickness was tried.", "The values leave out spin–orbit coupling.", "The remaining notes are on the crystal's structure and ground state.", "r²SCAN can give a metal moments that are too large, or that the real one lacks, and can choose the wrong order."], "values": {"surface_energy_J_per_m2": 3.09, "work_function_eV": 5.46, "tensile_surface_stress_averaged_over_directions_N_per_m": 3.1, "outer_atoms_move_out_from_slab_middle_A": {"Ir": -0.1}, "moment_within_spheres_of_topmost_atoms_μB": {"Ir": 0.15, "Mn": 3.27}, "their_moment_within_spheres_in_the_crystal_μB": {"Ir": 0.24, "Mn": 3.32}}, "structure": {"cell": {"a": 8.134, "c": 3.831}, "sites": [["Mn", "2a", 0, 0, 0], ["Ir", "8h", 0.3346, 0.3346, 0], ["Ir", "8i", 0.3329, 0, 0]], "relaxed_in": "r²SCAN", "starting_structure": "a calculated one from the Alexandria database", "slab": {"atoms": 18, "thickness_A": 11.5, "surface_cell": {"a": 3.83, "b": 6.06, "gamma": 71.6}}}, "ground_state": {"method": "r²SCAN", "program": "dft", "energy_above_hull_meV_per_atom": 26, "magnetic_order": "ferromagnetic"}, "run_times": {"this_property": ["The learned potential PET-OMat, first guess at the structure, which DFT may not use (9 atoms): 8 s on 4 vCPUs (Intel Xeon).", "The learned potential PET-OMat, screening and relaxations of candidate slabs, 3 runs (at most 96 atoms): from 28 s (1 face) to 2.3 min (12 faces) on 16 vCPUs, summing to 3.7 min.", "r²SCAN relaxation in a fixed cell, 4 runs (spin-polarised, cell with vacuum): from 53 s (18 atoms, 60 k-points, 5 steps) to 2.5 min (54 atoms, 25 k-points, 6 steps) on 16 vCPUs (AMD EPYC), summing to 6.1 min.", "r²SCAN single point, 7 runs (spin-polarised): from 58 s (18 atoms, 135 k-points, cell with vacuum) to 2.7 min (54 atoms, 56 k-points, cell with vacuum) on 16 vCPUs (AMD EPYC), summing to 11 min.", "r²SCAN single point (9 atoms, 1,470 k-points, spin-polarised): 3.4 min on 4 vCPUs (Intel Xeon 6975P-C).", "Together these used 5.8 vCPU-hours.", "These runs were for 4 cuts of its faces together."]}}